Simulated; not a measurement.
{"formula": "Rb2KYCl6", "space_group": "P2_1/c", "property": "band gap", "method": {"name": "HSE06, without phonons or spin–orbit coupling, but for the values that name the coupling", "program": "dft"}, "notes": ["Coordinates of k are in the reciprocal axes of the conventional cell."], "structure": {"cell": {"a": 7.408, "b": 7.966, "c": 12.972, "beta": 123.9}, "sites": [["Rb", "4e", 0.222, 0.0757, 0.7496], ["K", "2a", 0, 0, 0], ["Y", "2d", 0.5, 0, 0.5], ["Cl", "4e", 0.1603, 0.1767, 0.4523], ["Cl", "4e", 0.2735, 0.7189, 0.4439], ["Cl", "4e", 0.3719, 0.0336, 0.2671]], "relaxed_in": "r²SCAN+rVV10", "starting_structure": "a calculated one from the Alexandria database"}, "values": {"band_gap_eV": 6.87, "gap_type": "indirect", "valence_top_at": "zone-boundary point k = (0, 0.5, 0.5)", "conduction_bottom_at": "Γ", "least_direct_gap_eV": 6.93, "least_direct_gap_at": "zone-boundary point k = (0.5, 0, 0)", "band_gap_with_spin_orbit_eV": 6.86}, "ground_state": {"method": "r²SCAN+rVV10", "program": "dft", "energy_above_hull_meV_per_atom": 9, "band_gap_eV": 5.91, "magnetic_order": "none"}, "notes_on_the_results": {"notes": ["The gap with spin–orbit coupling is HSE06's, less the 0.01 eV that the coupling takes from the gap in r²SCAN on this structure."], "on_the_method": {"known_error": "In our tests on 19 halides to which it gave over 6 eV, HSE06 was 2 eV narrower than the measured gap on average."}}, "run_times": {"this_property": ["HSE06 single point with band energies (20 atoms, 8 k-points, bands at 5 k-points): 17 s on 16 vCPUs (AMD EPYC).", "r²SCAN single point (20 atoms, 18 k-points): 12 s on 4 vCPUs (Intel Xeon).", "r²SCAN single point (20 atoms, 72 k-points): 24 s on 16 vCPUs (Intel Xeon).", "r²SCAN single point with band energies, 2 runs (20 atoms, 18 k-points): 17 s (bands at 51 k-points) and 27 s (bands at 69 k-points) on 16 vCPUs (Intel Xeon).", "r²SCAN+SOC single point with band energies (20 atoms, 18 k-points, with a search for the band edges over many further k-points): 23 s on 16 vCPUs (Intel Xeon).", "Together these used 30 vCPU-minutes.", "Of these, the runs added for a study of the band edges with spin–orbit coupling (methods run: r²SCAN, r²SCAN+SOC) used 25 vCPU-minutes.", "A calculation may also rest on runs that weren't added for it."]}}